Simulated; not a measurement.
{"formula": "Li2La2Sb2O", "space_group": "I4/mmm", "property": "relaxed structure and formation energy", "method": {"name": "r²SCAN", "program": "dft", "known_error": "On compounds other than oxides and halides in our tests, it missed measured formation enthalpies by 0.06 eV per atom and volumes by 1.6% on average. Its competing phases and elements may have used any of our builds. Put on one zero, their energies agreed within 0.13 meV per atom in nine of ten, but about one magnetic run in fifty ended in another state."}, "notes": ["A learned potential took the relaxation's first steps, and DFT finished it. No distortion of lower symmetry was looked for, except any that an order of spins or orbitals brings, so the crystal may be unstable against one.", "The values with spin–orbit coupling rest on a further run, with no atom moved. All the others leave it out.", "The hull is built from a list of measured and predicted phases of these elements, in the same method. Most of those were relaxed by a learned potential and then loosely by DFT, which in a few left the potential's cell as it was.", "The formation energy is relative to bcc Li, double hcp La, rhombohedral Sb and O₂ molecules.", "Our list of phases has no other structure of this formula, so none was compared."], "caution": "Some of these results are doubtful; see the notes after them.", "values": {"formation_energy_eV_per_atom": -1.702, "energy_above_hull_meV_per_atom": 65, "cohesive_energy_eV_per_atom": 4.41, "band_gap_eV": 0.0, "states_at_fermi_level_per_eV_per_atom": 0.011, "unenhanced_sommerfeld_coefficient_mJ_per_K2_per_mol_of_atoms": 0.03, "density_g_per_cm3": 5.44, "volume_Å3_per_atom": 24.06, "magnetic_order": "none", "formation_energy_with_spin_orbit_eV_per_atom": -1.704, "band_gap_with_spin_orbit_eV": 0.0, "states_at_fermi_level_with_spin_orbit_per_eV_per_atom": 0.009, "dimensions_of_bonding": 3, "is_polar": false, "nearest_neighbours_Å": {"Li–O": 2.3, "La–O": 2.33, "Li–Sb": 3.15}, "neighbours": {"Li": "2 O at 2.30 Å (180° apart) and 4 Sb at 3.15 Å", "La": "1 O at 2.33 Å, 5 Sb (4 at 3.26 and 1 at 3.48 Å) and 4 Li at 3.28 Å", "Sb": "4 Li at 3.15 Å and 5 La (4 at 3.26 and 1 at 3.48 Å)", "O": "4 Li at 2.30 Å and 2 La at 2.33 Å"}, "shortest_distances_of_other_pairs_Å": {"Li–Li": 3.25}, "lowest_mixture_of_other_formulas": [{"formula": "Li3LaSb2", "space_group": "P-3m1", "share_of_atoms": 0.571, "formation_energy_eV_per_atom": -1.035, "structure_is_from": "the Materials Project"}, {"formula": "La3SbO3", "space_group": "C2/m", "share_of_atoms": 0.333, "formation_energy_eV_per_atom": -3.088, "structure_is_from": "the Materials Project"}, {"formula": "LaSb", "space_group": "Fm-3m", "share_of_atoms": 0.095, "formation_energy_eV_per_atom": -1.534, "structure_is_from": "the Materials Project"}], "energy_above_that_mixture_meV_per_atom": 65}, "structure": {"cell": {"a": 4.601, "c": 15.907}, "sites": [["Li", "4c", 0, 0.5, 0], ["La", "4e", 0, 0, 0.1466], ["Sb", "4e", 0, 0, 0.3652], ["O", "2a", 0, 0, 0]], "relaxed_in": "r²SCAN", "before_relaxation": {"source": "a calculated one from the Alexandria database", "space_group": "I4/mmm", "cell": {"a": 4.603, "c": 15.871}, "sites": [["Li", "4c", 0, 0.5, 0], ["La", "4e", 0, 0, 0.1467], ["Sb", "4e", 0, 0, 0.3657], ["O", "2a", 0, 0, 0]]}}, "notes_on_the_results": {"notes": ["The states at the Fermi level are averaged over about 0.1 eV. The mesh of k-points doesn't resolve so few, so they and the Sommerfeld coefficient are only rough.", "No moments survive from a start with parallel spins.", "Any gap is under 0.05 eV, as the valence and conduction bands touch or nearly do. They are at most 0.03 eV apart.", "With spin–orbit coupling any gap is at most 0.02 eV.", "Its bands, in r²SCAN, touch or overlap only slightly, and that functional can close a real gap."]}, "run_times": {"relaxation_and_ground_state": ["The learned potential PET-MAD, first guess at the structure, which DFT may not use (7 atoms): 12 s on 4 vCPUs (Intel Xeon).", "r²SCAN single point, 4 runs (7 atoms): from 9 s (75 k-points, spin-polarised) to 23 s (512 k-points) on 4 vCPUs (Intel Xeon), summing to 56 s.", "r²SCAN relaxation (7 atoms, 243 k-points, 6 steps): 23 s on 4 vCPUs (Intel Xeon).", "r²SCAN single point with band energies, 3 runs (7 atoms, 288 k-points): from 13 s (bands at 6 k-points) to 19 s (bands at 128 k-points) on 4 vCPUs (Intel Xeon), summing to 46 s.", "r²SCAN single point with band energies (7 atoms, 288 k-points, bands at 387 k-points): 9 s on 16 vCPUs (Intel Xeon).", "r²SCAN single point with density of states (7 atoms, 147 k-points, 1,176-point k-mesh for the density of states): 25 s on 4 vCPUs (Intel Xeon).", "r²SCAN+SOC single point with density of states (7 atoms, 147 k-points, 1,176-point k-mesh for the density of states): 52 s on 16 vCPUs (Intel Xeon).", "r²SCAN+SOC single point with band energies (7 atoms, 147 k-points, bands at 9 k-points): 29 s on 4 vCPUs (Intel Xeon).", "r²SCAN+SOC single point with band energies (7 atoms, 147 k-points, with a search for the band edges over many further k-points): 13 s on 16 vCPUs (Intel Xeon).", "Together these used 32 vCPU-minutes."]}}